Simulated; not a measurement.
{"formula": "TiAu", "space_group": "P4/nmm", "property": "formation and cohesive energy", "units": {"formation energy": "eV per atom", "cohesive energy": "eV per atom"}, "notes": ["These energies are for 0 K, without zero-point motion, and without spin–orbit coupling unless their method names it.", "The starting structure is a calculated one from the Materials Project, with 4 atoms in the primitive cell.", "A method without structure_from relaxed the crystal itself. Its time sums all of its runs on this crystal, with any search of magnetic orders. A method with structure_from starts from that ground state, whose runs its time leaves out, and so does one with relaxed_again_from, which then relaxes the crystal by its own method. Runs on elements and free atoms, which many crystals share, are mostly left out too. Machines differ, so like runs' times can differ severalfold. K-points are counted before symmetry."], "notes_on_several_methods": [{"methods": ["r²SCAN", "r²SCAN, corrected for spin–orbit coupling"], "note": "Its formation energy is from ω-Ti (space group P6/mmm, lower in r²SCAN than its usual form) and fcc Au (space group Fm-3m)."}], "calculated": {"learned potentials": [{"method": "MACE-MPA-0 (a learned potential that was trained on PBE), at its own relaxed structure and not DFT's", "program": "UPET 0.3.1; MACE 0.3.16; ASE 3.30", "values": {"formation energy": -0.434}, "vCPU_hours": 0.32, "longest_run": "The learned potentials MACE-MPA-0, PET-MAD, PET-OMat and PET-OMATPES, relaxation in each (2 atoms): 41 s on 4 vCPUs (AMD EPYC)", "time_is_shared_with": ["PET-MAD", "PET-OMATPES", "PET-OMat"]}, {"method": "PET-MAD (a learned potential that was trained on r²SCAN), at its own relaxed structure and not DFT's", "program": "UPET 0.3.1; MACE 0.3.16; ASE 3.30", "values": {"formation energy": -0.462}, "vCPU_hours": 0.32, "longest_run": "The learned potentials MACE-MPA-0, PET-MAD, PET-OMat and PET-OMATPES, relaxation in each (2 atoms): 41 s on 4 vCPUs (AMD EPYC)", "time_is_shared_with": ["PET-OMATPES", "PET-OMat", "MACE-MPA-0"]}, {"method": "PET-OMat (a learned potential that was trained on PBE), at its own relaxed structure and not DFT's", "program": "UPET 0.3.1; MACE 0.3.16; ASE 3.30", "values": {"formation energy": -0.453}, "vCPU_hours": 0.32, "longest_run": "The learned potentials MACE-MPA-0, PET-MAD, PET-OMat and PET-OMATPES, relaxation in each (2 atoms): 41 s on 4 vCPUs (AMD EPYC)", "time_is_shared_with": ["PET-MAD", "PET-OMATPES", "MACE-MPA-0"]}, {"method": "PET-OMATPES (a learned potential that was trained on r²SCAN), at its own relaxed structure and not DFT's", "program": "UPET 0.3.1; MACE 0.3.16; ASE 3.30", "values": {"formation energy": -0.491}, "vCPU_hours": 0.32, "longest_run": "The learned potentials MACE-MPA-0, PET-MAD, PET-OMat and PET-OMATPES, relaxation in each (2 atoms): 41 s on 4 vCPUs (AMD EPYC)", "time_is_shared_with": ["PET-MAD", "PET-OMat", "MACE-MPA-0"]}], "the local density approximation": [{"method": "LDA", "program": "our DFT code", "notes": ["Its PAW files were made for PBE, and in tests two programs' LDA formation energies typically differed by 0.01 eV per atom, and by 0.02 in oxides."], "values": {"formation energy": -0.484}, "vCPU_hours": 0.1, "longest_run": "Our DFT code, LDA relaxation (4 atoms, 3,136 k-points, 6 steps): 30 s on 4 vCPUs (AMD EPYC)"}], "GGAs": [{"method": "AM05", "program": "VASP 6.6.1", "values": {"formation energy": -0.458}}, {"method": "BLYP", "program": "our DFT code", "values": {"formation energy": -0.445}, "vCPU_hours": 0.097, "longest_run": "Our DFT code, BLYP relaxation (4 atoms, 2,800 k-points, 5 steps): 27 s on 4 vCPUs (AMD EPYC)"}, {"method": "PBE", "program": "VASP 6.6.1", "values": {"formation energy": -0.444}}, {"method": "PBE", "program": "our DFT code", "values": {"formation energy": -0.445}, "vCPU_hours": 0.12, "longest_run": "Our DFT code, PBE relaxation (4 atoms, 3,072 k-points, 5 steps): 47 s on 4 vCPUs (Intel Xeon)"}, {"method": "PBEsol", "program": "our DFT code", "values": {"formation energy": -0.469}, "vCPU_hours": 0.1, "longest_run": "Our DFT code, PBEsol relaxation (4 atoms, 3,150 k-points, 6 steps): 52 s on 4 vCPUs (Intel Xeon)"}, {"method": "PBEsol", "program": "VASP 6.6.1", "values": {"formation energy": -0.468}}, {"method": "revPBE", "program": "our DFT code", "values": {"formation energy": -0.433}, "vCPU_hours": 0.078, "longest_run": "Our DFT code, revPBE relaxation (4 atoms, 3,072 k-points, 6 steps): 33 s on 4 vCPUs (AMD EPYC)"}, {"method": "RPBE", "program": "our DFT code", "values": {"formation energy": -0.428}, "vCPU_hours": 0.14, "longest_run": "Our DFT code, RPBE relaxation (4 atoms, 3,072 k-points, 6 steps): 65 s on 4 vCPUs (Intel Xeon)"}], "GGAs with dispersion forces": [{"method": "BEEF-vdW", "program": "VASP 6.6.1", "values": {"formation energy": -0.378}}, {"method": "optB86b-vdW", "program": "VASP 6.6.1", "values": {"formation energy": -0.461}}, {"method": "optB88-vdW", "program": "VASP 6.6.1", "values": {"formation energy": -0.464}}, {"method": "PBE+D3", "program": "our DFT code", "values": {"formation energy": -0.454}, "vCPU_hours": 0.069, "longest_run": "Our DFT code, PBE+D3 single point with band energies (4 atoms, 648 k-points, bands at 288 k-points): 18 s on 4 vCPUs (Intel Xeon)"}, {"method": "rev-vdW-DF2", "program": "VASP 6.6.1", "values": {"formation energy": -0.46}}, {"method": "revPBE+D3", "program": "our DFT code", "values": {"formation energy": -0.454}, "vCPU_hours": 0.11, "longest_run": "Our DFT code, revPBE+D3 relaxation (4 atoms, 3,136 k-points, 6 steps): 26 s on 4 vCPUs (AMD EPYC)"}, {"method": "rVV10", "program": "VASP 6.6.1", "values": {"formation energy": -0.416}}, {"method": "vdW-DF-cx", "program": "VASP 6.6.1", "values": {"formation energy": -0.468}}, {"method": "vdW-DF2", "program": "VASP 6.6.1", "values": {"formation energy": -0.393}}, {"method": "vdW-DF3-opt2", "program": "VASP 6.6.1", "values": {"formation energy": -0.462}}, {"method": "BEEF-vdW, with its ensemble's spread", "program": "VASP 6.6.1", "relaxed_again_from": "r²SCAN", "uncertainty_of_the_calculation": {"formation energy": 0.13}, "values": {"formation energy": -0.378}}], "meta-GGAs": [{"method": "LAK", "program": "VASP 6.6.1", "notes": ["Its formation energy is from ω-Ti (space group P6/mmm, ferrimagnetic in LAK, unlike the real metal; LAK puts this form 16 meV per atom lower than hcp Ti) and fcc Au (space group Fm-3m)."], "values": {"formation energy": -0.391}}, {"method": "MS2", "program": "VASP 6.6.1", "values": {"formation energy": -0.486}}, {"method": "OFR2", "program": "VASP 6.6.1", "notes": ["In our tests this functional took one or more elements, which it isn't run on, to energies that seem too low by over 0.1 eV per atom. A compound could do the same."], "values": {"formation energy": -0.47}}, {"method": "revTPSS", "program": "VASP 6.6.1", "notes": ["In our tests this functional took one or more elements, which it isn't run on, to energies that seem too low by over 0.1 eV per atom. A compound could do the same."], "values": {"formation energy": -0.441}}, {"method": "r²SCAN", "program": "our DFT code", "values": {"formation energy": -0.471, "cohesive energy": 4.52}, "vCPU_hours": 0.082, "longest_run": "Our DFT code, r²SCAN relaxation (4 atoms, 3,150 k-points, 6 steps): 10 s on 16 vCPUs (AMD EPYC)"}, {"method": "r²SCAN", "program": "VASP 6.6.1", "values": {"formation energy": -0.47, "cohesive energy": 4.5}}, {"method": "r²SCAN", "program": "ABINIT 10.8.3", "values": {"formation energy": -0.473}}, {"method": "r²SCAN+D3", "program": "our DFT code", "values": {"formation energy": -0.478}, "vCPU_hours": 0.073, "longest_run": "Our DFT code, r²SCAN+D3 relaxation (4 atoms, 512 k-points, 6 steps): 8 s on 4 vCPUs (AMD EPYC)"}, {"method": "r²SCAN+D4", "program": "our DFT code", "values": {"formation energy": -0.469}, "vCPU_hours": 0.11, "longest_run": "Our DFT code, r²SCAN+D4 single point with band energies (4 atoms, 648 k-points, bands at 288 k-points): 16 s on 4 vCPUs (Intel Xeon)"}, {"method": "r²SCAN+rVV10", "program": "our DFT code", "notes": ["Its formation energy is from ω-Ti (space group P6/mmm, lower in r²SCAN+rVV10 than its usual form) and fcc Au (space group Fm-3m)."], "values": {"formation energy": -0.474, "cohesive energy": 4.84}, "vCPU_hours": 0.15, "longest_run": "Our DFT code, r²SCAN+rVV10 single point with density of states (4 atoms, 2,250 k-points): 24 s on 4 vCPUs (Intel Xeon)"}, {"method": "r²SCAN-L", "program": "VASP 6.6.1", "notes": ["In our tests this functional took one or more elements, which it isn't run on, to energies that seem too low by over 0.1 eV per atom. A compound could do the same."], "values": {"formation energy": -0.401}}, {"method": "SCAN", "program": "VASP 6.6.1", "notes": ["Its formation energy is from ω-Ti (space group P6/mmm, ferrimagnetic in SCAN, unlike the real metal; SCAN puts this form 27 meV per atom lower than hcp Ti) and fcc Au (space group Fm-3m)."], "values": {"formation energy": -0.623}}, {"method": "r²SCAN+rVV10, corrected for spin–orbit coupling", "program": "our DFT code", "structure_from": "r²SCAN+rVV10", "spin_orbit_shift_from": {"formation energy": "r²SCAN+rVV10+SOC in our DFT code", "cohesive energy": "r²SCAN+rVV10+SOC in our DFT code"}, "notes": ["Its formation energy is from ω-Ti (space group P6/mmm, lower in r²SCAN+rVV10 than its usual form) and fcc Au (space group Fm-3m)."], "values": {"formation energy": -0.501}, "vCPU_hours": 0.084, "longest_run": "Our DFT code, r²SCAN+rVV10+SOC single point with density of states (4 atoms, 2,250 k-points): 19 s on 16 vCPUs (Intel Xeon)"}, {"method": "r²SCAN, corrected for spin–orbit coupling", "program": "our DFT code", "structure_from": "r²SCAN", "spin_orbit_shift_from": {"formation energy": "r²SCAN+SOC in our DFT code", "cohesive energy": "r²SCAN+SOC in our DFT code"}, "values": {"formation energy": -0.499}, "vCPU_hours": 0.062, "longest_run": "Our DFT code, r²SCAN+SOC single point with density of states (4 atoms, 2,000 k-points): 14 s on 16 vCPUs (AMD EPYC)"}], "hybrid functionals": [{"method": "HSE06", "program": "our DFT code", "values": {"formation energy": -0.423}, "vCPU_hours": 4.2, "longest_run": "Our DFT code, HSE06 relaxation (4 atoms, 432 k-points, 8 steps): 7.2 min on 16 vCPUs (Intel Xeon)", "notes_on_the_results": {"notes": ["Its formation energy is from ω-Ti (space group P6/mmm, ferrimagnetic in the lowest state that our search found in HSE06, unlike the real metal; HSE06 puts this form 38 meV per atom lower than hcp Ti) and fcc Au (space group Fm-3m)."]}}, {"method": "HSE06", "program": "VASP 6.6.1", "values": {"formation energy": -0.42}, "notes_on_the_results": {"notes": ["Its formation energy is from ω-Ti (space group P6/mmm, antiferromagnetic in the lowest state that our search found in HSE06, unlike the real metal; HSE06 puts this form 54 meV per atom lower than hcp Ti) and fcc Au (space group Fm-3m)."]}}, {"method": "HSE06+D3", "program": "our DFT code", "values": {"formation energy": -0.452}, "vCPU_hours": 2.7, "longest_run": "Our DFT code, HSE06+D3 relaxation (4 atoms, 432 k-points, 6 steps): 4.8 min on 16 vCPUs (AMD EPYC)", "notes_on_the_results": {"notes": ["Its formation energy is from ω-Ti (space group P6/mmm, ferrimagnetic in the lowest state that our search found in HSE06+D3, unlike the real metal; HSE06+D3 puts this form 37 meV per atom lower than hcp Ti) and fcc Au (space group Fm-3m)."]}}, {"method": "HSEsol", "program": "our DFT code", "values": {"formation energy": -0.453}, "vCPU_hours": 2.5, "longest_run": "Our DFT code, HSEsol single point (4 atoms, 432 k-points, spin-polarised): 3.7 min on 16 vCPUs (Intel Xeon)", "notes_on_the_results": {"notes": ["Its formation energy is from ω-Ti (space group P6/mmm, ferrimagnetic in the lowest state that our search found in HSEsol, unlike the real metal; HSEsol puts this form 27 meV per atom lower than hcp Ti) and fcc Au (space group Fm-3m)."]}}, {"method": "r²SCAN0", "program": "our DFT code", "values": {"formation energy": -0.424}, "vCPU_hours": 4.1, "longest_run": "Our DFT code, r²SCAN0 single point (4 atoms, 432 k-points, spin-polarised): 8.4 min on 16 vCPUs (Intel Xeon)", "notes_on_the_results": {"notes": ["Its formation energy is from ω-Ti (space group P6/mmm, ferrimagnetic in the lowest state that our search found in r²SCAN0, unlike the real metal; r²SCAN0 puts this form 99 meV per atom lower than hcp Ti) and fcc Au (space group Fm-3m)."]}}, {"method": "r²SCANh", "program": "our DFT code", "values": {"formation energy": -0.456}, "vCPU_hours": 2.8, "longest_run": "Our DFT code, r²SCANh relaxation (4 atoms, 432 k-points, 5 steps): 3.5 min on 16 vCPUs (Intel Xeon)", "notes_on_the_results": {"notes": ["Its formation energy is from ω-Ti (space group P6/mmm, ferrimagnetic in the lowest state that our search found in r²SCANh, unlike the real metal; r²SCANh puts this form 41 meV per atom lower than hcp Ti) and fcc Au (space group Fm-3m)."]}}, {"method": "HSE06, corrected for spin–orbit coupling", "program": "our DFT code", "structure_from": "HSE06", "spin_orbit_shift_from": {"formation energy": "r²SCAN+SOC in our DFT code"}, "values": {"formation energy": -0.451}, "vCPU_hours": 0.15, "longest_run": "Our DFT code, r²SCAN+SOC single point with density of states (4 atoms, 2,250 k-points): 34 s on 16 vCPUs (Intel Xeon)", "notes_on_the_results": {"notes": ["Its formation energy is from ω-Ti (space group P6/mmm, ferrimagnetic in the lowest state that our search found in HSE06, unlike the real metal; HSE06 puts this form 38 meV per atom lower than hcp Ti) and fcc Au (space group Fm-3m)."]}}], "the RPA": [{"method": "RPA", "program": "VASP 6.6.1", "structure_from": "r²SCAN", "qualified_as": {"formation energy": "from hcp Ti"}, "uncertainty_of_the_calculation": {"formation energy": 0.03, "cohesive energy": 0.31}, "notes": ["The RPA's orbitals, r²SCAN's and not PBEsol's, were chosen here partly because they matched measured energies and volumes slightly better, in tests that may have included this crystal."], "values": {"formation energy": -0.44, "cohesive energy": 4.38}}]}, "without_a_value": [{"methods": ["AFQMC on cohesion, on r²SCAN in our DFT code"], "why": "Our set-up doesn't run it: As it's set up here, AFQMC walks closed shells at one k-point, so it takes only an insulator without moments, and this crystal isn't one."}, {"methods": ["diffusion Monte Carlo on cohesion, on r²SCAN in our DFT code"], "why": "Our set-up doesn't run it: As it's set up here, diffusion Monte Carlo takes only an insulator without moments, and this crystal isn't one."}]}